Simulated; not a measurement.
{"formula": "FeGa3", "space_group": "P4_2/mnm", "property": "relaxed structure and ground state", "method": {"name": "BEEF-vdW", "program": "VASP 6.6.1", "in_general": "The crystal is relaxed with density functional theory in VASP, a plane-wave PAW code, using BEEF-vdW, a nonlocal van der Waals functional that was trained on molecules, solids and surfaces, with spin. DFT starts from a learned potential's guess (PET-MAD or PET-OMat) where that lies near the starting structure, and from the starting structure too where the guess goes far. A few collinear magnetic orders are tried wherever a moment survives, and the relaxation keeps the starting symmetry unless such an order lowers it. All this is at 0 K, for perfectly ordered crystals, without zero-point energy, spin–orbit coupling or a Hubbard U. VASP gives the energies, forces and stresses, and our own optimiser moves the atoms and the cell, with the stress corrected for the finite cutoff."}, "structure": {"cell": {"a": 6.311, "c": 6.608}, "sites": [["Fe", "4f", 0.1567, 0.1567, 0], ["Ga", "4c", 0, 0.5, 0], ["Ga", "8j", 0.3448, 0.3448, 0.2626]], "relaxed_in": "BEEF-vdW", "starting_structure": "a measured one from the Crystallography Open Database", "before_relaxation": {"space_group": "P4_2/mnm", "cell": {"a": 6.263, "c": 6.555}, "sites": [["Fe", "4f", 0.1563, 0.1563, 0], ["Ga", "4c", 0, 0.5, 0], ["Ga", "8j", 0.3444, 0.3444, 0.262]]}}, "values": {"volume_Å3_per_atom": 16.45, "density_g_per_cm3": 6.69, "formation_energy_eV_per_atom": -0.173, "band_gap_eV": 0.49, "least_direct_gap_eV": 0.73, "magnetic_order": "none"}, "measured": ["Measured at an unlisted temperature: a = 6.263 Å and c = 6.555 Å (Häussermann et al., Journal of Solid State Chemistry 165, 94, 2002; COD 1534868). The relaxed volume is 2.4% larger. In the measured cell, the relaxed fractional coordinates put every atom within 0.01 Å of its measured place."], "notes_on_the_results": {"notes": ["Relaxed FeGa₃: space group P4_2/mnm, 16 atoms in the primitive cell, 16.45 Å³ per atom, 6.69 g/cm³", "Neighbours: Fe has 8 Ga (2 at 2.38, 2 at 2.41 and 4 at 2.52 Å) and 1 Fe at 2.80 Å. Ga1 has 2 Fe at 2.38 Å (180° apart) and 8 Ga (4 at 2.86 and 4 at 2.95 Å). Ga2 has 3 Fe (1 at 2.41 and 2 at 2.52 Å) and 5 Ga (1 at 2.77, 2 at 2.86 and 2 at 2.95 Å).", "Formation energy: −0.173 eV per atom, from ferromagnetic bcc Fe (space group Im-3m) and α-Ga (space group Cmce).", "Magnetism: no moments survive from a start with parallel spins.", "Band gap (BEEF-vdW): 0.49 eV, indirect, from a point near k = (0.49, 0.4, 0.5) to a point near k = (0, 0, 0.39). The least direct gap is 0.73 eV, at a point near k = (0, 0, 0.36). Here k is in the reciprocal axes of the conventional cell."]}, "run_times": {"this_calculation": ["VASP, BEEF-vdW single point, 3 runs (16 atoms): from 81 s (3×3×3 k-mesh, spin-polarised, light settings) to 2.4 min (128 k-points) on 32 vCPUs (AMD EPYC), summing to 5.5 min.", "The learned potential PET-OMat, finite-difference Hessian to precondition DFT's relaxation (16 atoms): 9 s on 4 vCPUs (AMD EPYC).", "VASP, BEEF-vdW relaxation (16 atoms, 36 k-points, 4 steps): 3.8 min on 32 vCPUs (AMD EPYC).", "VASP, BEEF-vdW single point with band energies (16 atoms, 5×5×5 k-mesh, bands at 112 k-points): 8.7 min on 32 vCPUs (AMD EPYC).", "Together these used 9.6 vCPU-hours."]}}